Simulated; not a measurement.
{"formula": "Mg2ScPaN4", "space_group": "P2/m", "property": "orbital make-up of the electronic states", "method": {"name": "r²SCAN, with Löwdin's projections of the states", "program": "our DFT code", "known_error": "In our tests on 61 crystals, our DFT code and VASP agreed within 0.05 eV on a centre and 1 point on a share nine times in ten, but another choice of orbitals often changes a share by 10 to 60% of itself, and typically moves a centre by 0.1 eV, or by 0.3 for an early metal's d and 0.7 for a metal's p."}, "notes": ["Our DFT code projects the states on free atoms' orbitals, made orthogonal by Löwdin's method, and our own script averages over energy, so counts and shares are approximate.", "A shell's centre is the mean energy of the middle 80% of its filled states, over all its element's atoms, and its marks are the means around their 10% and 90% points. Its count includes its share of the bonds, so a formally empty shell has one too.", "What a shell has below the lowest energy that is counted, as in the 2s bands of N, O and F, is left out, so its count can be short.", "Energies are from the valence-band top, and states are counted down to −12 eV. A shell may have gaps between its marks, so its centre is a mean and needn't be a level. Weight in a distant band can pull a mark far out, and the centre too.", "In reality the 5f states of Pa are much changed by spin–orbit coupling and by correlation, which are left out, so their figures are only a rough guide.", "The shares of the highest filled and the lowest empty state are means over any states that are degenerate with them. Those within 0.3 eV can differ, since a flatter band nearby can outweigh that state.", "The rest of the states lies in shells that aren't named, such as most elements' outer s, or in no orbital, as between the atoms. Most metals' empty p shells aren't projected on, so their neighbours' counts and shares take in part of that weight.", "The d shells of Sc and Pa are wide enough to take in part of the neighbours' states, so their weight in the filled states can be too high.", "The remaining notes are on the crystal's structure and ground state.", "Few compounds of Pa have been made, so a missing competing phase is likelier than usual.", "The gap in r²SCAN is typically 20 to 30% too narrow, by our tests.", "With spin–orbit coupling a gap in r²SCAN is usually too narrow, so it needn't be nearer the real one than the gap without."], "values": {"filled_shells": {"Sc 3d": {"electrons_per_atom": 1.4, "centre_eV": -2.54, "lower_mark_eV": -5.5, "upper_mark_eV": -1.0}, "Pa 6d": {"electrons_per_atom": 2.0, "centre_eV": -3.42, "lower_mark_eV": -4.8, "upper_mark_eV": -1.7}, "Pa 5f": {"electrons_per_atom": 1.7, "centre_eV": -1.88, "lower_mark_eV": -4.4, "upper_mark_eV": -0.6}, "N 2p": {"electrons_per_atom": 4.3, "centre_eV": -2.33, "lower_mark_eV": -4.2, "upper_mark_eV": -0.8}}, "shares_within_0.3_eV_of_the_valence_band_top_percent": {"N 2p": 76, "Pa 5f": 13, "Sc 3d": 1, "Pa 6d": 1, "the rest": 9}, "shares_within_0.3_eV_of_the_conduction_band_bottom_percent": {"Pa 5f": 69, "Sc 3d": 21, "N 2p": 5, "Pa 6d": 2, "the rest": 3}, "shares_of_the_highest_filled_state_percent": {"N 2p": 75, "Pa 5f": 17, "the rest": 8}, "shares_of_the_lowest_empty_state_percent": {"Pa 5f": 70, "Sc 3d": 24, "N 2p": 3, "the rest": 3}}, "structure": {"cell": {"a": 5.464, "b": 3.368, "c": 5.665, "beta": 108.82}, "sites": [["Mg", "1a", 0, 0, 0], ["Mg", "1f", 0, 0.5, 0.5], ["Sc", "1e", 0.5, 0.5, 0], ["Pa", "1g", 0.5, 0, 0.5], ["N", "2m", 0.2631, 0, 0.754], ["N", "2n", 0.2584, 0.5, 0.2514]], "relaxed_in": "r²SCAN", "starting_structure": "a calculated one from the Alexandria database"}, "ground_state": {"method": "r²SCAN", "program": "our DFT code", "energy_above_hull_meV_per_atom": 56, "magnetic_order": "none"}, "run_times": {"this_property": ["Our DFT code, r²SCAN single point with density of states (8 atoms, 200 k-points, 2,057-point k-mesh for the density of states): 19 s on 16 vCPUs (Intel Xeon)."]}}